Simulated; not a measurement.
{"formula": "YBS3", "space_group": "P2_1/c", "property": "lattice thermal conductivity", "of": {"temperature_K": 600}, "method": {"name": "the phonons' Boltzmann equation with three-phonon, four-phonon and isotope scattering, and wave-like tunnelling between branches, on forces from r²SCAN", "program": "The DFT code, phono3py 4.13 and FourPhonon 1.3, with our own scripts for the force constants", "known_error": "In our test of r²SCAN near 300 K on 44 crystals that are bonded in three dimensions, it lay typically 13% above single crystals' measured values and 50% above polycrystals', and one in ten was off by a factor of 2."}, "notes": ["The crystal is taken as perfectly ordered, and any mixing of its elements on one kind of site, as in a solid solution, would usually lower the conductivity, and greatly if their masses differ widely.", "The conductivity is a mean over directions, for the perfect lattice as it is at 0 K, whether or not that survives to this temperature.", "The force constants were fitted to the forces in 70 randomly displaced supercells, with Born charges found by perturbation theory with r²SCAN.", "The strongest bonds set the cubic forces' share, which says little of a loosely held atom.", "The carriers' medians are weighted by the heat that each mode carries, and that of the free path needn't be the product of the other two. These medians follow whichever modes still carry the heat, so more scattering can raise them.", "Branches are counted from the lowest at each wavevector.", "The phonons' mesh has 315 wavevectors, and a listed mode's share of the heat is that of all its equivalent wavevectors together. The modes nearest Γ also stand for the longer waves that the mesh misses, so their shares, and those of the lowest frequencies, depend on the mesh.", "Tunnelling between branches is in the conductivity, and is left out of the shares of the heat and of the medians.", "An element's sites are numbered in the order in which the structure lists them.", "Wavevectors q are in the reciprocal axes of the conventional cell.", "The remaining notes are on the crystal's structure and ground state.", "The gap in r²SCAN is typically 20 to 30% too narrow, by our tests."], "values": {"conductivity_W_per_m_K": 1.3, "conductivity_by_axis_W_per_m_K": {"a": 1.2, "b": 1.4, "c": 1.3}, "principal_conductivities_W_per_m_K": [1.1, 1.3, 1.4], "isotopically_pure_conductivity_W_per_m_K": 1.3, "conductivity_in_100_nm_grains_W_per_m_K": 1.1, "conductivity_by_axis_within_one_100_nm_grain_W_per_m_K": {"a": 1.0, "b": 1.1, "c": 1.2}, "frequency_below_which_heat_is_carried_in_100_nm_grains_cm-1": {"50%": 55, "90%": 148}, "percent_of_heat_by_the_lowest_three_branches_in_100_nm_grains": 73, "lattice_thermal_diffusivity_mm2_per_s": 0.63, "isochoric_heat_capacity_MJ_per_m3_K": 2.0, "heat_carriers": {"median_free_path_nm": 13, "median_speed_km_per_s": 2.9, "median_lifetime_ps": 4.1, "percent_of_heat_capacity_that_carries_half_the_heat": 0.54}, "frequency_below_which_heat_is_carried_cm-1": {"50%": 50, "90%": 133}, "percent_of_heat_by_frequency_cm-1": {"0 to 40": 38, "40 to 60": 27, "60 to 80": 14, "80 to 100": 5, "100 to 120": 4, "120 to 140": 2, "140 to 160": 3, "160 to 180": 2, "over 180": 5}, "percent_of_heat_by_branch": {"1": 25, "2": 27, "3": 26, "4": 3, "5": 2, "6": 1, "7 to 60": 16}, "modes_that_carry_the_most_heat": [{"branch": 3, "at": "q = (0, 1/7, 0)", "equivalent_wavevectors": 2, "frequency_cm-1": 36, "speed_km_per_s": 5.3, "lifetime_ps": 16, "percent_of_heat": 5.5}, {"branch": 3, "at": "q = (1/9, 0, −1/5)", "equivalent_wavevectors": 2, "frequency_cm-1": 40, "speed_km_per_s": 5.6, "lifetime_ps": 8.0, "percent_of_heat": 3.1}, {"branch": 3, "at": "q = (1/9, 1/7, −1/5)", "equivalent_wavevectors": 4, "frequency_cm-1": 54, "speed_km_per_s": 5.2, "lifetime_ps": 4.7, "percent_of_heat": 2.7}, {"branch": 3, "at": "q = (1/9, 1/7, 0)", "equivalent_wavevectors": 4, "frequency_cm-1": 55, "speed_km_per_s": 5.3, "lifetime_ps": 4.4, "percent_of_heat": 2.6}, {"branch": 2, "at": "q = (1/9, 0, 0)", "equivalent_wavevectors": 2, "frequency_cm-1": 25, "speed_km_per_s": 3.4, "lifetime_ps": 17, "percent_of_heat": 2.5}, {"branch": 1, "at": "q = (1/9, 1/7, −1/5)", "equivalent_wavevectors": 4, "frequency_cm-1": 27, "speed_km_per_s": 2.9, "lifetime_ps": 14, "percent_of_heat": 2.5}, {"branch": 2, "at": "q = (0, 1/7, 0)", "equivalent_wavevectors": 2, "frequency_cm-1": 24, "speed_km_per_s": 3.5, "lifetime_ps": 15, "percent_of_heat": 2.2}, {"branch": 2, "at": "q = (1/9, 1/7, −1/5)", "equivalent_wavevectors": 4, "frequency_cm-1": 32, "speed_km_per_s": 3.4, "lifetime_ps": 8.4, "percent_of_heat": 2.0}], "heat_capacity_weighted_anharmonic_linewidth_percent_of_frequency": 3.9, "cubic_forces_at_classical_thermal_displacements_percent_of_harmonic": 23, "four_phonon_percent_of_heat_carrying_phonons_scattering": 10, "tunnelling_percent_of_conductivity": 22}, "structure": {"cell": {"a": 6.262, "b": 7.133, "c": 10.463, "beta": 124.07}, "sites": [["Y", "4e", 0.2028, 0.1282, 0.2474], ["B", "4e", 0.1972, 0.6521, 0.0936], ["S", "4e", 0.0617, 0.1973, 0.9321], ["S", "4e", 0.2756, 0.6855, 0.9523], ["S", "4e", 0.3843, 0.0041, 0.7551]], "relaxed_in": "r²SCAN", "starting_structure": "a calculated one from the Alexandria database"}, "ground_state": {"method": "r²SCAN", "program": "dft", "energy_above_hull_meV_per_atom": 28, "magnetic_order": "none"}, "notes_on_the_results": {"notes": ["The direction of the lowest principal value lies 2° from the normal to b and c.", "The conductivity would be 9% higher without four-phonon scattering, and unchanged in the relaxation-time approximation.", "Our own correction for the longest sound waves, which phono3py's mesh samples poorly, gives 14% of the conductivity.", "The grains' walls are taken to scatter every phonon. The conductivity in grains includes 0.28 W/(m K) of tunnelling, which was calculated again with the walls' scattering added to the modes' widths. The values by axis within one grain include tunnelling.", "Tunnelling isn't calculated again for the mean values without four-phonon scattering and with one isotope of each element, but is held at 0.28 W/(m K).", "By the fitted force constants, the lowest optical mode at Γ is 84 cm⁻¹, with 75% of its kinetic energy on Y and 24% on S (10% on S3); and the lowest mode of the waves that double the cell, at q = (1/2, 1/2, 1/2), is 56 cm⁻¹, with 66% of its kinetic energy on Y and 33% on S (12% on S3 and 11% on S1). A mode can be low because its atoms are heavy, so these shares needn't show which atom is held most loosely.", "A separate calculation of its harmonic spectrum, by frozen waves, found no imaginary mode at its own wavevectors."]}, "run_times": {"this_property": ["Drawing of randomly displaced supercells: 2 s on 4 vCPUs (AMD EPYC).", "r²SCAN single point, 74 runs: from 6 s (60 atoms, 6 k-points) to 38 s (100 atoms, 12 k-points) on 16 vCPUs (AMD EPYC), summing to 17 min.", "r²SCAN DFPT permittivity and Born charges with their ground state (20 atoms, 36 k-points, further k-points of its own for the field's response): 17 s on 16 vCPUs (AMD EPYC).", "phono3py and FourPhonon, phonon Boltzmann transport with three-phonon scattering and randomly sampled four-phonon processes, after a fit of force constants to given forces (20 atoms, 315 three-phonon q-points): 5.7 min on 16 vCPUs (AMD EPYC).", "Together these used 6.1 vCPU-hours."]}}